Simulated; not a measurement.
{"formula": "Zr2InN", "space_group": "R-3m", "property": "surface energy and work function", "of": {"face": "(1 0 -1 4)", "termination": "Zr, with InN at 0.28 Å beneath it as cut"}, "method": {"name": "r²SCAN on a slab", "program": "dft", "known_error": "In our r²SCAN tests, work functions were 0.2 eV too low on average and up to 0.7 (37 faces of 16 crystals), and five elements' mean surface energies within 21% of measurement; compounds' are untested."}, "notes": ["The surface stress is rough: in our test on one face of a metal, it went from 0.8 to 1.9 N/m with the mesh and the thickness.", "The cut breaks 21.8 Zr–Zr (3.15 to 3.28 Å), 7.3 In–In (3.28 Å), 7.3 Zr–In (3.13 Å) and 7.3 Zr–N (2.27 Å) bonds per nm², for the two new faces together.", "The slab is bare and stoichiometric. A learned potential (PET-OMat) chose its cut and starting positions, from which r²SCAN relaxed it. A reconstruction may have been missed, and no other thickness was tried."], "caution": "The crystal's structure or ground state is in some doubt; see the notes after the results.", "values": {"surface_energy_J_per_m2": 1.26, "work_function_eV": 3.53, "tensile_surface_stress_averaged_over_directions_N_per_m": 2.5, "outer_atoms_move_out_from_slab_middle_A": {"Zr": -0.13}}, "structure": {"cell": {"a": 3.283, "c": 22.471}, "sites": [["Zr", "6c", 0, 0, 0.2226], ["In", "3a", 0, 0, 0], ["N", "3b", 0, 0, 0.5]], "relaxed_in": "r²SCAN", "starting_structure": "a calculated one from the Alexandria database", "slab": {"atoms": 24, "thickness_A": 15.2, "surface_cell": {"a": 3.28, "b": 8.39, "gamma": 90.0}}}, "ground_state": {"method": "r²SCAN", "program": "dft", "energy_above_hull_meV_per_atom": 37, "magnetic_order": "none"}, "notes_on_the_results": {"notes": ["The remaining notes are on the crystal's structure and ground state.", "The crystal lies 37 meV per atom above another structure of this formula, one from the Materials Project in space group P6_3/mmc."]}, "run_times": {"this_property": ["The learned potential PET-OMat, first guess at the structure, which DFT may not use (4 atoms): 10 s on 4 vCPUs (AMD EPYC).", "The learned potential PET-OMat, screening and relaxations of candidate slabs, 3 runs (at most 112 atoms): from 19 s (1 face) to 1.9 min (13 faces) on 16 vCPUs (AMD EPYC), summing to 2.8 min.", "r²SCAN relaxation in a fixed cell, 3 runs (cell with vacuum): from 35 s (24 atoms, 55 k-points, 7 steps) to 77 s (24 atoms, 55 k-points, 6 steps) on 16 vCPUs (AMD EPYC), summing to 3.0 min.", "r²SCAN relaxation in a fixed cell (8 atoms, 121 k-points, cell with vacuum, 4 steps): 8 s on 4 vCPUs (AMD EPYC).", "r²SCAN single point, 4 runs: from 26 s (8 atoms, 1,449 k-points) to 81 s (48 atoms, 63 k-points, cell with vacuum) on 16 vCPUs (AMD EPYC), summing to 3.6 min.", "r²SCAN single point, 4 runs: from 19 s (8 atoms, 289 k-points, cell with vacuum) to 62 s (4 atoms, 3,094 k-points) on 4 vCPUs (AMD EPYC), summing to 2.8 min.", "Together these used 2.7 vCPU-hours.", "These runs were for 4 cuts of its faces together."]}}